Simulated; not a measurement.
{"formula": "Rb2Pb2Se2S", "space_group": "C2/m", "property": "electric field gradients and quadrupole couplings", "method": {"name": "r²SCAN+rVV10", "program": "dft", "known_error": "In our tests on 74 crystals, 83 quadrupole couplings of various elements lay typically 10% from the measured ones, and within 25% four times in five, though small ones can be far off."}, "notes": ["The gradients are for atoms at rest. Vzz is the tensor's principal value of largest size. A coupling is the size of eQVzz/h, for the isotope's tabulated quadrupole moment Q (Stone, IAEA, INDC(NDS)-0833, 2021).", "Spin–orbit coupling is left out, which can move the gradients at and beside Pb. In our tests it moved some heavy elements' by next to nothing, and Bi's in Bi₂Se₃ by over half.", "We haven't compared a gradient at Pb with measurement, so the known error doesn't cover it.", "The remaining notes are on the crystal's structure and ground state.", "Without spin–orbit coupling, the gap in r²SCAN+rVV10 of a compound of Pb, Bi or Po can be far wider than the real one, as it is in PbTe and Bi₂Te₃.", "With spin–orbit coupling a gap in r²SCAN+rVV10 is usually too narrow, so it needn't be nearer the real one than the gap without."], "values": {"sites": {"Rb": {"Vzz_1e21_V_per_m2": 5.83, "asymmetry": 0.56, "Vzz_axis": "at 86° to its shortest bond (to S)", "isotope": "87Rb", "quadrupole_coupling_size_MHz": 18.8, "highest_NQR_line_MHz": 9.88}, "Pb": {"Vzz_1e21_V_per_m2": 24.1, "asymmetry": 0.59}, "Se": {"Vzz_1e21_V_per_m2": 8.94, "asymmetry": 0.03}, "S": {"Vzz_1e21_V_per_m2": 8.5, "asymmetry": 0.48, "isotope": "33S", "quadrupole_coupling_size_MHz": 14.3, "highest_NQR_line_MHz": 7.4}}}, "structure": {"cell": {"a": 15.063, "b": 4.63, "c": 8.047, "beta": 117.14}, "sites": [["Rb", "4i", 0.4622, 0, 0.2485], ["Pb", "4i", 0.2003, 0, 0.2679], ["Se", "4i", 0.1531, 0, 0.5633], ["S", "2a", 0, 0, 0]], "relaxed_in": "r²SCAN+rVV10", "starting_structure": "a calculated one from the Alexandria database"}, "ground_state": {"method": "r²SCAN+rVV10", "program": "dft", "energy_above_hull_meV_per_atom": 73, "magnetic_order": "none"}, "run_times": {"this_property": ["r²SCAN+rVV10 single point with electric field gradients (7 atoms, 200 k-points): 40 s on 4 vCPUs (Intel Xeon)."]}}